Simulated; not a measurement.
{"formula": "Ag2GaAlS4", "space_group": "I-4", "property": "point defect", "of": {"defect": "N on S's site"}, "method": {"name": "DD-RSH-CAM supercell at one k-point, with the atoms held where r²SCAN left them after a search in PBEsol, and corrected for its size", "program": "VASP 6.6.1, with our DFT code for the band gap and the permittivities, and pydefect 0.10.1 for the correction", "known_error": "Four deep acceptors' levels were 0.4 to 1.2 eV deeper than measured."}, "notes": ["Charges from +3 to −1 were calculated, in a supercell of 48 atoms whose images lie 10.5 Å apart. There, at one mean-value k-point, away from Γ, VASP relaxed 14 defect structures with PBEsol, and then, with r²SCAN, the best at each charge that the defect held. A relaxation stops, often at its first step in the second functional, once it is predicted to gain under 4 meV more in the first or 8 meV in the second, and that gain is counted. One that runs out of steps may have up to 50 meV left. The size correction (after Kumagai and Oba) uses a static permittivity of 8.2 to 8.3 by axis.", "Only the nearest neighbours are listed, so longer bonds may be left out.", "The remaining notes are on the crystal's structure and ground state.", "r²SCAN puts Cu's and Ag's filled d levels too high, so such a compound's gap is typically 0.6 to 1.1 eV too narrow, and can close."], "caution": "Some of these results are doubtful; see the notes after them.", "values": {"host_band_gap_eV": 3.33, "stable_charges": null, "transition_levels": [{"charges": "+2/0", "above_valence_band_eV": null, "below_conduction_band_eV": null}, {"charges": "0/-1", "above_valence_band_eV": 1.09, "below_conduction_band_eV": 2.24}]}, "structure": {"cell": {"a": 5.745, "c": 10.36}, "sites": [["Ag", "2a", 0, 0, 0], ["Ag", "2c", 0, 0.5, 0.25], ["Ga", "2b", 0, 0, 0.5], ["Al", "2d", 0, 0.5, 0.75], ["S", "8g", 0.2078, 0.2514, 0.6262]], "relaxed_in": "r²SCAN", "starting_structure": "a calculated one from the Open Quantum Materials Database"}, "ground_state": {"method": "r²SCAN", "program": "our DFT code", "energy_above_hull_meV_per_atom": 1, "magnetic_order": "none"}, "notes_on_the_results": {"notes": ["VASP then ran DD-RSH-CAM on five of the defect's structures and on the perfect cell, with the atoms held. Those are the states that were stable in r²SCAN or might become so, and the hybrid hasn't tested any other charge. The valence-band top is the perfect cell's highest level, moved by r²SCAN's step from its k-point to the true top, and the gap of 3.3 eV is DD-RSH-CAM's by our DFT code. DD-RSH-CAM's share of exact exchange falls from 100% at short range to 18% at long range, which is the inverse of the crystal's electronic permittivity, and is half way between at 0.4 Å.", "At a charge of +1 it was run only without spin, between two states that have spin. So a lower state there may have been missed, and the level that skips it isn't settled.", "As the Fermi level rises through the gap, the defect's charge seems to go from +2 to 0, then −1. (+2/0) isn't settled, and came out 0.44 eV above the valence-band top and 2.89 eV below the conduction-band bottom. It takes more than one electron at once (negative U), and there the charge +1 lies 0.24 eV higher. (0/−1) lies 1.09 eV above the valence-band top and 2.24 eV below the conduction-band bottom.", "Counting from the valence-band top, the study from r²SCAN's energies, in HSE06's gap of 2.7 eV, has (0/−1) at 0.85 eV. That puts (0/−1) 1.86 eV below HSE06's conduction-band bottom.", "At a charge of −1, it has 1 Al at 1.80 Å, 1 Ga at 1.86 Å and 2 Ag at 2.26 Å, where S had 1 Al at 2.26 Å, 1 Ga at 2.28 Å and 2 Ag at 2.56 Å, and lies 0.3 Å off the site. At a charge of 0, with one unpaired electron and 60% of the atoms' spin on one N, it has 1 Al at 1.86 Å, 1 Ga at 1.93 Å and 2 Ag at 2.22 Å, where S had 1 Al at 2.26 Å, 1 Ga at 2.28 Å and 2 Ag at 2.56 Å, and lies 0.3 Å off the site. At a charge of +2, with one unpaired electron and 77% of the atoms' spin on one N and one S, it has 1 S at 1.72 Å, 1 Al at 1.89 Å and 1 Ga at 1.98 Å, where S had 1 Al at 2.26 Å, 1 Ga at 2.28 Å and 2 Ag at 2.56 Å (of which 2 Ag are now 2.89 to 4.08 Å away), and lies 1.0 Å off the site, and one S atom has moved 1.2 Å towards the defect's site.", "At a charge of +2, DD-RSH-CAM leaves a force of 1.3 eV/Å, net of any in the perfect cell, on an atom, so that state might gain up to some tenths of an eV by relaxing.", "At a charge of 0 and −1 at least one starting structure didn't settle, or rearranged the whole cell, and is left out."]}, "run_times": {"this_property": ["Our DFT code, r²SCAN DFPT permittivity and Born charges with their ground state (8 atoms, 5×5×5 k-mesh, further k-points of its own for the field's response): 97 s on 4 vCPUs (Intel Xeon Platinum 8259CL).", "Our DFT code, RPA@r²SCAN dielectric matrix at one q-point with its ground state (8 atoms, 4 k-points, 713 empty bands, 150 eV screening cutoff): 11 s on 16 vCPUs (AMD EPYC).", "Our DFT code, DD-RSH-CAM single point (8 atoms, 4×4×4 k-mesh): 26 s on 16 vCPUs (AMD EPYC).", "Our DFT code, DD-RSH-CAM's screened stand-in single point with band energies (8 atoms, 4×4×4 k-mesh, bands at 2 k-points): 59 s on 16 vCPUs (AMD EPYC).", "Our DFT code, r²SCAN single point (8 atoms, 4×4×4 k-mesh): 5 s on 4 vCPUs (Intel Xeon 6975P-C).", "Our DFT code, HSE06 single point with band energies (8 atoms, 4×4×4 k-mesh, bands at 2 k-points): 46 s on 16 vCPUs (AMD EPYC).", "Our DFT code, r²SCAN single point with band energies (8 atoms, 5×5×5 k-mesh, bands at 4 k-points): 10 s on 4 vCPUs (AMD EPYC).", "Our DFT code, r²SCAN DFPT Γ-point phonons, permittivity and Born charges with their ground state (8 atoms, 5×5×5 k-mesh, further k-points of its own for the field's response): 37 s on 16 vCPUs (AMD EPYC).", "pydefect, finite-size charge corrections, 23 runs: 2 to 3 s each on 4 vCPUs, summing to 51 s.", "Its runs, timed or not, include those on the perfect crystal, and the semilocal search for the defect's structures."]}}